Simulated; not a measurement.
{"formula": "C9H14F5PSe", "space_group": "P-1", "property": "Bader charges", "method": {"name": "r²SCAN+rVV10, with Bader's analysis of the density", "program": "our DFT code", "known_error": "In our tests on over 100 crystals, our DFT code's and VASP's mean charges of an element differed by 0.01 e in the median, and by about 0.3 e at most, in perchlorates, where our DFT code's match a calculation with all the electrons."}, "notes": ["Sites are numbered by element in the order of the structure's list, and are given only where an element's atoms differ by 0.05 e or more.", "A Bader charge is not an oxidation state: in a salt it's usually smaller, and in an alloy it also counts how the atoms share the space.", "Our own script averages the atoms' charges, and gives any maximum of the density on a bond between two like atoms of a non-metal or metalloid to those atoms.", "The remaining notes are on the crystal's structure and ground state.", "In a crystal of molecules, the gap in r²SCAN+rVV10 was typically 35 to 45% narrower than by G₀W₀ in our tests."], "structure": {"cell": {"a": 6.869, "b": 7.568, "c": 12.251, "alpha": 77.03, "beta": 78.41, "gamma": 73.89}, "sites": [["C", "2i", 0.0323, 0.2572, 0.0501], ["C", "2i", 0.0869, 0.2429, 0.3617], ["C", "2i", 0.1072, 0.6036, 0.6573], ["C", "2i", 0.1576, 0.1886, 0.1282], ["C", "2i", 0.1917, 0.7367, 0.9422], ["C", "2i", 0.2734, 0.3243, 0.3443], ["C", "2i", 0.3833, 0.9142, 0.284], ["C", "2i", 0.3938, 0.8121, 0.4061], ["C", "2i", 0.4401, 0.7777, 0.2017], ["H", "2i", 0.0663, 0.1644, 0.4486], ["H", "2i", 0.089, 0.5179, 0.7415], ["H", "2i", 0.1344, 0.5115, 0.5959], ["H", "2i", 0.241, 0.6599, 0.6473], ["H", "2i", 0.2385, 0.4315, 0.3969], ["H", "2i", 0.308, 0.3919, 0.2566], ["H", "2i", 0.289, 0.72, 0.4306], ["H", "2i", 0.3266, 0.6955, 0.2163], ["H", "2i", 0.3557, 0.9068, 0.467], ["H", "2i", 0.4105, 0.2197, 0.368], ["H", "2i", 0.4525, 0.8482, 0.1135], ["H", "2i", 0.4116, 0.3176, 0.7851], ["H", "2i", 0.4508, 0.2738, 0.5877], ["H", "2i", 0.487, 0.0077, 0.2609], ["P", "2i", 0.1243, 0.064, 0.275], ["Se", "2i", 0.1043, 0.0861, 0.6857], ["F", "2i", 0.1093, 0.3327, 0.9467], ["F", "2i", 0.2196, 0.9, 0.9538], ["F", "2i", 0.2694, 0.6059, 0.0262], ["F", "2i", 0.3014, 0.6934, 0.8445], ["F", "2i", 0.3509, 0.2084, 0.0926]], "relaxed_in": "r²SCAN+rVV10", "starting_structure": "a measured one from the Crystallography Open Database"}, "values": {"mean_charges_e": {"C": 0.16, "H": 0.03, "P": 1.89, "Se": -0.48, "F": -0.66}, "charges_of_unlike_sites_e": {"C1": 0.61, "C2": -0.55, "C3": -0.02, "C4": 0.08, "C5": 1.95, "C6": -0.02, "C7": -0.53, "C8": -0.03, "C9": -0.02, "H1": 0.07, "H2": 0.02, "H3": 0.01, "H4": 0.03, "H5": 0.02, "H6": 0.03, "H7": 0.02, "H8": 0.03, "H9": 0.02, "H10": 0.03, "H11": 0.03, "H12": 0.03, "H13": 0.02, "H14": 0.07}, "mean_basin_volumes_Å3": {"C": 8.7, "H": 6.7, "P": 9.2, "Se": 38.6, "F": 14.7}}, "ground_state": {"method": "r²SCAN+rVV10", "program": "our DFT code", "energy_above_hull_meV_per_atom": 234, "magnetic_order": "none"}, "notes_on_the_results": {"notes": ["The remaining notes are on the crystal's structure and ground state.", "Its volume ends 5% smaller than in the measured structure from which it began. The calculation leaves out thermal and zero-point expansion."]}, "run_times": {"this_property": ["Our DFT code, r²SCAN+rVV10 single point with Bader charges (60 atoms, 80 k-points): 27 s on 16 vCPUs (AMD EPYC)."]}}